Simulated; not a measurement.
{"material": "amorphous SiO₂/largely crystalline HfO₂ with an oxide layer of 75% Sc and 25% Mg", "family": "dipole layers between amorphous silica and largely crystalline hafnia", "design": {"dopant": "Mg", "codopant": "Sc", "share": 75}, "added_cations_1e14_per_cm2": {"Mg": 1.81, "Sc": 5.44}, "method": "Learned potentials made this structure. NEP89 quenched the two films, and PET-MAD relaxed them, and then, with every mass set to 25 u, melted the middle of the stack at 5000 K, held it at 3200 K for 4.5 ps, cooled it to 1400 K in 9 ps and then to 100 K, and relaxed it. r²SCAN at 500 eV (PAW, Γ point, dipole correction) then relaxed it for up to 12 steps, towards 0.12 eV/Å. Atoms tagged 0 stayed where the potentials put them, and those tagged 2 moved as one body. The undoped stacks' and crystalline oxides' values were calculated beforehand in the DFT code, with the same PAW files. A threshold shift is the vacuum step of a blank, which is the same stack with a layer of HfO₂, less this stack's.", "check_against_measurements": "This method missed its check: for six elements, differences between mean shifts were 0.32 V off, where 0.25 was allowed and predicting no change gives 0.44. That supports a large change's direction, and not its size. The other quantities are unchecked. Measured with Sc alone, in other stacks: −0.05 V for a whole film of its oxide, with fixed charge taken out (Adachi et al., ECS Transactions 11(4), 157, 2007).", "limits": "There is no silicon channel, gate metal or fixed charge, and the layer was put at the interface by hand. The potentials have no explicit long-range electrostatics. PET-MAD's energies favour large dipoles more than r²SCAN's do, so it probably exaggerates differences between layers. The slab's free faces can set its gap. The melt's height is fixed by an assumed volume for each oxide, which the added thickness mostly repeats.", "note": "This is one small glass. Its step scatters from glass to glass by 0.6 to 1.2 V, depending on the layer, so only the mean of many is a prediction. A state's shares are as the DFT code divides it among the atoms, and another division would give other shares.", "zero_of_the_shifts": "The blank only adds HfO₂ to HfO₂, which should shift nothing, yet its vacuum step lies 0.26 ± 0.05 V from that of the stack with no layer, for an unknown cause. So the zero of these shifts is unsure by about that much, and those from the blank were mostly more negative than the measured ones. This layer's mean shift is negative from the blank and positive from the stack with no layer, so the calculation doesn't show which way it moves a threshold.", "threshold_shift_of_all_cells_V": {"mean": -0.183, "standard_error": 0.07, "cells": 128, "mean_from_the_stack_with_no_layer": 0.082}, "r2SCAN": {"vacuum_step_hafnia_less_silica_eV": -2.039, "slab_gap_eV": 3.653, "highest_filled_state_shares": {"O": 0.94, "Si": 0.04, "Hf": 0.0, "Sc": 0.0, "Mg": 0.01}, "lowest_empty_state_shares": {"O": 0.44, "Si": 0.0, "Hf": 0.37, "Sc": 0.18, "Mg": 0.0}, "threshold_shift_V": 0.394, "largest_force_left_eV_per_angstrom": 0.163, "dopants": {"Mg": {"effective_coordination_number": 3.59, "oxygen_bond_angstrom": 1.968, "share_of_its_oxygens_on_Si": 0.88, "share_of_its_oxygens_on_Hf": 0.25}, "Sc": {"effective_coordination_number": 4.52, "oxygen_bond_angstrom": 2.053, "share_of_its_oxygens_on_Si": 0.35, "share_of_its_oxygens_on_Hf": 0.61}}, "Si_O_Si_bridges": 42, "oxygens_on_one_Si": 12, "O_O_bonds": 0}, "structure_from_the_learned_potentials": {"cell_angstrom": [10.5, 10.5, 28.0], "elements": "O Si Si O O Si Si O O Si O O Si O O O O O Si O O O O O O O O O Si O O Si O O O Si Si O O O Si O O O Si O O Si O O Si Si Si O Si O O O O Si O O Si Si Si O Si Si O O O O O O Hf O Hf Hf O O O O Hf Hf O Hf O O O O O O Hf Hf O O Hf Hf O O Hf O O Hf Hf O O O O Hf Hf O O Hf O O Hf O O O O O Hf O O Hf O Hf O Hf O O O O Hf O O O Hf O O O O Hf Sc Sc O O Sc Sc O Sc Mg O O Sc O O O Mg O O O", "tags": "0111010000010110100011110101010100000000111101111010001110010101110110011122112221212211122212112211221222211112112111221212121112222212112211211111111111111111111", "positions_angstrom": [[0.079, 10.281, 7.457], [5.513, 2.842, 13.314], [7.079, 5.905, 10.387], [0.691, 3.776, 9.567], [1.404, 2.57, 7.253], [6.968, 3.205, 8.911], [5.028, 10.358, 6.821], [2.867, 2.865, 5.143], [10.083, 4.404, 7.477], [9.795, 4.608, 5.865], [2.537, 8.238, 8.225], [8.328, 2.891, 9.754], [1.362, 2.436, 5.632], [8.801, 8.867, 11.506], [4.294, 0.619, 10.761], [9.0, 10.304, 5.298], [0.685, 9.762, 12.577], [5.268, 10.115, 8.4], [1.043, 3.939, 8.053], [8.203, 4.44, 5.514], [8.586, 9.184, 8.879], [6.064, 5.844, 11.662], [10.29, 2.715, 11.665], [0.526, 8.82, 9.995], [4.459, 1.349, 6.518], [1.686, 6.256, 14.499], [0.972, 0.906, 5.241], [6.706, 10.069, 10.569], [0.024, 10.211, 5.819], [1.462, 4.691, 11.886], [4.045, 9.175, 6.288], [3.569, 1.759, 11.649], [6.815, 3.069, 7.297], [0.403, 8.743, 5.298], [2.076, 5.134, 7.658], [9.358, 0.05, 8.509], [3.682, 5.298, 7.88], [0.218, 3.483, 5.105], [10.279, 6.094, 5.415], [7.656, 1.917, 5.178], [7.756, 8.829, 10.202], [0.341, 7.227, 12.114], [8.506, 5.691, 11.097], [2.35, 2.394, 10.819], [0.621, 7.326, 6.038], [3.94, 5.293, 9.447], [4.697, 3.309, 14.645], [5.568, 0.47, 9.76], [5.979, 2.013, 9.466], [2.228, 7.192, 5.828], [3.06, 6.844, 13.936], [4.264, 2.882, 5.989], [7.805, 0.562, 6.043], [8.265, 0.832, 7.588], [9.088, 1.964, 10.834], [6.788, 3.867, 13.338], [6.692, 4.766, 9.275], [6.435, 10.212, 6.039], [4.238, 3.925, 7.246], [1.502, 6.282, 11.528], [4.31, 6.599, 7.126], [1.482, 6.5, 9.931], [3.308, 7.849, 6.836], [1.106, 3.376, 11.026], [1.153, 7.75, 8.923], [9.734, 0.806, 9.883], [7.058, 3.302, 5.726], [10.495, 8.759, 11.574], [2.993, 6.587, 12.242], [5.545, 3.432, 5.109], [0.199, 7.421, 7.623], [6.974, 1.966, 17.169], [6.938, 6.413, 14.73], [0.445, 2.79, 14.472], [4.205, 3.642, 21.369], [0.323, 3.645, 22.844], [5.716, 8.79, 18.623], [3.307, 0.16, 17.265], [5.621, 5.397, 20.887], [3.091, 5.392, 21.081], [2.765, 0.141, 22.892], [4.423, 0.065, 19.17], [6.869, 1.891, 22.47], [0.512, 5.23, 18.76], [8.342, 5.392, 21.082], [6.87, 8.89, 22.47], [6.902, 10.45, 18.496], [4.096, 1.996, 17.379], [5.834, 1.294, 13.276], [8.014, 7.14, 22.894], [5.574, 3.645, 22.842], [5.618, 1.895, 20.884], [8.253, 0.348, 16.914], [1.62, 8.89, 22.471], [9.426, 8.969, 17.194], [9.634, 3.642, 19.21], [1.62, 5.391, 22.472], [4.206, 7.142, 21.371], [4.499, 9.098, 16.879], [6.918, 3.602, 19.024], [1.62, 1.891, 22.47], [0.324, 0.145, 22.843], [6.27, 8.963, 13.772], [9.457, 3.642, 21.37], [9.456, 7.144, 21.37], [0.323, 7.146, 22.846], [0.369, 1.896, 20.886], [4.911, 5.049, 17.025], [2.213, 3.893, 15.914], [8.314, 3.525, 17.534], [5.874, 5.44, 18.83], [3.092, 8.891, 21.082], [7.902, 3.62, 15.545], [6.15, 4.707, 15.396], [8.015, 0.141, 22.892], [9.578, 1.837, 17.234], [8.392, 7.11, 17.49], [4.44, 3.746, 19.271], [2.764, 7.139, 22.894], [3.091, 1.894, 21.081], [7.19, 7.204, 19.051], [8.342, 8.892, 21.082], [5.47, 7.977, 15.14], [2.766, 3.641, 22.895], [9.954, 7.135, 19.072], [9.455, 0.143, 21.369], [1.599, 3.398, 18.683], [5.693, 1.873, 18.73], [9.9, 5.334, 17.018], [4.205, 0.143, 21.369], [5.573, 0.146, 22.843], [0.371, 5.396, 20.887], [8.342, 1.893, 21.08], [5.573, 7.145, 22.845], [0.18, 9.121, 18.773], [0.37, 8.895, 20.886], [7.31, 5.39, 17.253], [1.585, 10.452, 18.296], [6.87, 5.391, 22.471], [5.62, 8.895, 20.887], [4.618, 7.102, 19.214], [9.443, 4.796, 13.776], [8.016, 3.641, 22.894], [3.173, 4.128, 17.609], [7.844, 5.648, 12.951], [0.486, 4.832, 15.103], [6.839, 8.249, 16.762], [2.967, 1.228, 13.039], [9.031, 2.807, 13.913], [7.306, 0.032, 13.223], [4.512, 3.126, 11.987], [2.396, 2.316, 14.73], [2.249, 9.974, 13.72], [8.209, 0.552, 14.957], [3.375, 8.417, 14.231], [0.354, 1.88, 18.821], [2.392, 0.497, 15.534], [2.194, 5.832, 18.042], [4.452, 6.217, 14.536], [4.319, 5.185, 11.257], [7.007, 7.455, 9.846], [9.62, 0.144, 19.28], [8.306, 1.52, 12.172]]}, "structure_after_r2SCAN": {"cell_angstrom": [10.5, 10.5, 28.0], "elements": "O Si Si O O Si Si O O Si O O Si O O O O O Si O O O O O O O O O Si O O Si O O O Si Si O O O Si O O O Si O O Si O O Si Si Si O Si O O O O Si O O Si Si Si O Si Si O O O O O O Hf O Hf Hf O O O O Hf Hf O Hf O O O O O O Hf Hf O O Hf Hf O O Hf O O Hf Hf O O O O Hf Hf O O Hf O O Hf O O O O O Hf O O Hf O Hf O Hf O O O O Hf O O O Hf O O O O Hf Sc Sc O O Sc Sc O Sc Mg O O Sc O O O Mg O O O", "tags": "0111010000010110100011110101010100000000111101111010001110010101110110011122112221212211122212112211221222211112112111221212121112222212112211211111111111111111111", "positions_angstrom": [[0.079, 10.281, 7.457], [5.525, 2.624, 13.224], [7.069, 5.869, 10.38], [0.704, 3.719, 9.562], [1.404, 2.57, 7.253], [6.934, 3.158, 8.912], [5.028, 10.358, 6.821], [2.867, 2.865, 5.143], [10.083, 4.404, 7.477], [9.795, 4.608, 5.865], [2.537, 8.238, 8.225], [8.274, 2.809, 9.774], [1.362, 2.436, 5.632], [8.767, 8.795, 11.466], [4.22, 0.537, 10.708], [9.0, 10.304, 5.298], [0.623, 9.697, 12.538], [5.268, 10.115, 8.4], [1.043, 3.939, 8.053], [8.203, 4.44, 5.514], [8.57, 9.182, 8.857], [6.053, 5.803, 11.651], [10.182, 2.706, 11.656], [0.503, 8.77, 9.979], [4.459, 1.349, 6.518], [1.741, 6.114, 14.461], [0.972, 0.906, 5.241], [6.677, 10.013, 10.554], [0.024, 10.211, 5.819], [1.358, 4.63, 11.898], [4.045, 9.175, 6.288], [3.5, 1.627, 11.654], [6.815, 3.069, 7.297], [0.403, 8.743, 5.298], [2.076, 5.134, 7.658], [9.358, 0.05, 8.509], [3.682, 5.298, 7.88], [0.218, 3.483, 5.105], [10.279, 6.094, 5.415], [7.656, 1.917, 5.178], [7.729, 8.784, 10.154], [0.342, 7.167, 12.095], [8.487, 5.662, 11.117], [2.233, 2.274, 10.915], [0.621, 7.326, 6.038], [3.937, 5.275, 9.444], [4.763, 2.986, 14.608], [5.536, 0.437, 9.765], [5.932, 1.981, 9.473], [2.228, 7.192, 5.828], [3.113, 6.627, 13.851], [4.264, 2.882, 5.989], [7.805, 0.562, 6.043], [8.265, 0.832, 7.588], [9.043, 1.872, 10.83], [6.736, 3.747, 13.227], [6.68, 4.717, 9.29], [6.435, 10.212, 6.039], [4.238, 3.925, 7.246], [1.481, 6.203, 11.49], [4.31, 6.599, 7.126], [1.468, 6.453, 9.902], [3.308, 7.849, 6.836], [1.031, 3.314, 11.038], [1.158, 7.722, 8.911], [9.77, 0.778, 9.88], [7.058, 3.302, 5.726], [10.461, 8.682, 11.538], [2.999, 6.423, 12.169], [5.545, 3.432, 5.109], [0.199, 7.421, 7.623], [6.701, 1.26, 16.956], [7.06, 6.156, 15.009], [0.334, 2.576, 14.416], [3.962, 3.018, 21.182], [0.08, 3.021, 22.657], [5.496, 8.26, 18.481], [3.064, -0.386, 17.106], [5.377, 4.773, 20.7], [2.848, 4.768, 20.894], [2.522, -0.484, 22.705], [4.13, -0.524, 19.006], [6.626, 1.267, 22.283], [0.202, 4.677, 18.536], [8.099, 4.768, 20.895], [6.626, 8.266, 22.283], [6.647, 9.933, 18.547], [3.835, 1.438, 17.194], [5.868, 1.088, 13.099], [7.771, 6.516, 22.707], [5.331, 3.021, 22.655], [5.375, 1.271, 20.697], [7.974, -0.42, 16.804], [1.377, 8.265, 22.284], [9.353, 8.329, 16.958], [9.386, 3.051, 18.992], [1.376, 4.767, 22.285], [3.963, 6.518, 21.184], [4.354, 8.621, 16.702], [6.649, 2.932, 18.851], [1.376, 1.267, 22.283], [0.081, -0.48, 22.656], [6.316, 8.518, 13.472], [9.214, 3.018, 21.183], [9.213, 6.519, 21.183], [0.08, 6.522, 22.659], [0.126, 1.272, 20.699], [4.776, 4.601, 16.92], [2.252, 3.661, 15.68], [8.04, 2.736, 17.367], [5.756, 4.893, 18.689], [2.849, 8.267, 20.895], [7.759, 3.087, 15.399], [6.095, 4.356, 15.366], [7.772, -0.484, 22.705], [9.333, 1.139, 17.095], [8.188, 6.571, 17.057], [4.18, 3.153, 19.102], [2.521, 6.514, 22.707], [2.848, 1.269, 20.894], [6.931, 6.691, 18.638], [8.098, 8.268, 20.895], [5.483, 7.754, 14.97], [2.522, 3.017, 22.708], [9.638, 6.519, 18.913], [9.212, -0.482, 21.182], [1.288, 2.808, 18.231], [5.428, 1.264, 18.552], [9.856, 5.069, 16.71], [3.962, -0.482, 21.182], [5.33, -0.478, 22.656], [0.127, 4.772, 20.7], [8.098, 1.269, 20.893], [5.33, 6.521, 22.658], [-0.016, 8.471, 18.595], [0.127, 8.271, 20.699], [7.257, 4.712, 17.202], [1.358, 9.852, 18.142], [6.627, 4.767, 22.284], [5.377, 8.271, 20.7], [4.425, 6.517, 19.062], [9.352, 4.673, 13.756], [7.772, 3.017, 22.707], [2.97, 3.706, 17.517], [7.78, 5.577, 12.947], [0.509, 4.633, 14.97], [6.804, 8.153, 16.586], [2.972, 1.012, 13.037], [8.969, 2.698, 13.768], [7.281, -0.282, 13.068], [4.46, 2.98, 11.965], [2.209, 1.945, 14.719], [2.23, 9.707, 13.607], [8.006, -0.153, 14.884], [3.459, 8.2, 14.1], [0.134, 1.241, 18.605], [2.137, 0.068, 15.415], [1.962, 5.324, 18.068], [4.532, 5.964, 14.394], [4.344, 5.059, 11.23], [7.0, 7.403, 9.803], [9.389, -0.532, 19.09], [8.312, 1.331, 12.154]]}, "run_times": ["melt and quench of 2 cells with the learned potential PET-MAD, 64 runs (163 atoms): 2,967 to 6,470 s each on 4 vCPUs (AMD EPYC, Intel Xeon).", "r²SCAN relaxation, 128 runs (163 atoms): 99 to 826 s each on 16 vCPUs (AMD EPYC, Intel Xeon).", "HSE06 single point, 4 runs (163 atoms): 669 to 952 s each on 16 vCPUs (Intel Xeon)."]}